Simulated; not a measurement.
{"material": "amorphous BaHfO₃ on Ge", "family": "amorphous insulators on silicon, germanium and other cubic channels", "design": {"channel": "Ge", "host": "Ba", "guest": "Hf", "share": 0.5, "nitrogen": 0}, "what": "one periodic stack of amorphous BaHfO₃ and Ge(001), with two interfaces", "formula": "Ba23Hf23Ge88O85", "method": "A stack is periodic, with two abrupt interfaces on Ge(001), and has no native oxide, interlayer, hydrogen or fixed charge. The insulator has just enough extra anions to take the electrons of the faces' cut bonds. The insulator was melted and quenched between the faces by the learned potential PET-MAD, with every mass set to 25 u, under restraints that keep the channel whole, its back bonds free of anions, the anions apart and the film unpolarised. Then r²SCAN relaxed it for up to about eight steps at one k-point, with the channel's inner planes held, and lined up the two sides by the potentials at their atoms. The insulator's edges are medians over 6 cells of the glass alone, which PET-MAD quenched and r²SCAN relaxed. They are from PBE0 with 1/ε∞ of exact exchange, in one snapshot of PET-MAD's zero-point and 300 K vibrations. The channel's edges are HSE06's at r²SCAN's lattice, with the valence edge raised as spin–orbit coupling raises r²SCAN's. The code is our DFT code, but for the channel's lattice and spin–orbit shift and the glass's ε∞, which are VASP's.", "check_against_measurements": {"summary": "This method failed its check, against internal photoemission from one group on 12 channels and photoemission from seven groups on silicon. Between channels, a change in the insulator's conduction edge over the channel's valence edge was 0.68 eV off (root mean square), where 0.5 was allowed and predicting no change gives 0.70. A change of insulator was 0.69 eV off for electrons, against 0.64, and 0.87 for holes, against 0.92. Without silica, both were about twice as far off as predicting no change. Against internal photoemission, the conduction edges of insulators other than silica lay 0.5 eV too low on silicon, on average, and 0.5 eV too high on germanium. Barriers for holes were 0.7 eV too high on average, and Al₂O₃'s and HfO₂'s on silicon 0.9 to 2.3 eV too high. Nine of the alloy channels weren't compared, SiGe among them. The channel's gap, which the barrier for electrons subtracts, is unchecked, as are the density, the permittivity and the bonds.", "properties": {}}, "caveats": ["The potential feels no long-range field, and it sets where the ions near the interface end up, and so the interface's dipole. Melting eight pairs again in r²SCAN moved their mean barriers by up to 0.7 eV, and the standard errors leave that out.", "A stack has a gap if r²SCAN gives it over 0.3 eV at its one k-point. The others are averaged in, and the mean is unsound if they are the majority.", "By our own rule, a cell is partly crystallised if its cations' strongest Bragg peak is over half a perfect crystal's. Glassy ones have 0.15 to 0.4 of it, and some lie between.", "The hybrid's gaps of these glasses can miss those of real films by about 2 eV either way. Silica's is 9.9 eV against a measured 8.9 (Afanas'ev and Stesmans, 2000)."], "against_photoemission": "This very pair wasn't compared. In the check's HfO₂ on Ge, the insulator's conduction edge over the channel's valence edge is 0.52 eV above one group's measured value, and the barrier for holes is within 0.1 eV of what follows from that group's gap of the insulator. In the check's Hf₂La₂O₇ on Ge, the insulator's conduction edge over the channel's valence edge is 0.71 eV above one group's measured value, and the barrier for holes is 0.65 eV below what follows from that group's gap of the insulator. This design may miss by another amount.", "this_stack": {"electron_barrier_ev": 2.215, "hole_barrier_ev": 2.712, "r2scan_gap_at_one_k_point_ev": 0.498}, "mean_of_all_stacks": {"electron_barrier_ev": 2.449, "hole_barrier_ev": 2.478, "percent_with_a_gap": 90.0}, "partly_crystallised": false, "strongest_bragg_peak_of_the_cations": 0.216, "mean_atom_of_the_channel_faces": {"bonds_to_insulator_anions": 2.0, "bonds_to_insulator_cations": 0.0, "bonds_along_the_face": 0.0, "share_with_under_four_bonds": 0.062}, "largest_force_left_ev_angstrom": 0.75, "quench_ps": 13.8, "structure_from_learned_potential": {"lattice_angstrom": [[11.361, 0.0, 0.0], [0.0, 11.361, 0.0], [0.0, 0.0, 35.773]], "sites_fractional": [["Ge", 0.0091, 0.0042, 0.39], ["Ge", 0.2163, 0.2139, 0.4008], ["Ge", 0.9821, 0.4849, 0.3993], ["Ge", 0.2552, 0.7696, 0.3972], ["Ge", 0.4765, 0.9822, 0.4012], ["Ge", 0.7658, 0.2674, 0.3995], ["Ge", 0.4995, 0.503, 0.3896], ["Ge", 0.806, 0.7922, 0.4042], ["Ge", 0.1207, 0.3674, 0.3604], ["Ge", 0.3694, 0.1215, 0.3597], ["Ge", 0.1303, 0.876, 0.353], ["Ge", 0.3667, 0.6302, 0.3565], ["Ge", 0.6304, 0.3727, 0.3566], ["Ge", 0.8716, 0.1304, 0.3572], ["Ge", 0.6351, 0.8786, 0.3648], ["Ge", 0.8801, 0.6346, 0.3604], ["Ge", 0.9991, 0.2514, 0.3178], ["Ge", 0.2545, 0.0033, 0.3163], ["Ge", 0.0013, 0.7482, 0.3173], ["Ge", 0.2451, 0.4946, 0.319], ["Ge", 0.4966, 0.2477, 0.3192], ["Ge", 0.7469, 0.0002, 0.3195], ["Ge", 0.5071, 0.7546, 0.3203], ["Ge", 0.7541, 0.507, 0.3189], ["Ge", 0.125, 0.125, 0.2779], ["Ge", 0.375, 0.375, 0.2779], ["Ge", 0.125, 0.625, 0.2779], ["Ge", 0.375, 0.875, 0.2779], ["Ge", 0.625, 0.125, 0.2779], ["Ge", 0.875, 0.375, 0.2779], ["Ge", 0.625, 0.625, 0.2779], ["Ge", 0.875, 0.875, 0.2779], ["Ge", 0.0, 0.0, 0.2382], ["Ge", 0.25, 0.25, 0.2382], ["Ge", 0.0, 0.5, 0.2382], ["Ge", 0.25, 0.75, 0.2382], ["Ge", 0.5, 0.0, 0.2382], ["Ge", 0.75, 0.25, 0.2382], ["Ge", 0.5, 0.5, 0.2382], ["Ge", 0.75, 0.75, 0.2382], ["Ge", 0.125, 0.375, 0.1985], ["Ge", 0.375, 0.125, 0.1985], ["Ge", 0.125, 0.875, 0.1985], ["Ge", 0.375, 0.625, 0.1985], ["Ge", 0.625, 0.375, 0.1985], ["Ge", 0.875, 0.125, 0.1985], ["Ge", 0.625, 0.875, 0.1985], ["Ge", 0.875, 0.625, 0.1985], ["Ge", 0.0, 0.25, 0.1588], ["Ge", 0.25, 0.0, 0.1588], ["Ge", 0.0, 0.75, 0.1588], ["Ge", 0.25, 0.5, 0.1588], ["Ge", 0.5, 0.25, 0.1588], ["Ge", 0.75, 0.0, 0.1588], ["Ge", 0.5, 0.75, 0.1588], ["Ge", 0.75, 0.5, 0.1588], ["Ge", 0.125, 0.125, 0.1191], ["Ge", 0.375, 0.375, 0.1191], ["Ge", 0.125, 0.625, 0.1191], ["Ge", 0.375, 0.875, 0.1191], ["Ge", 0.625, 0.125, 0.1191], ["Ge", 0.875, 0.375, 0.1191], ["Ge", 0.625, 0.625, 0.1191], ["Ge", 0.875, 0.875, 0.1191], ["Ge", 0.0055, 0.9972, 0.0781], ["Ge", 0.2499, 0.2527, 0.0779], ["Ge", 0.9986, 0.5013, 0.079], ["Ge", 0.2493, 0.7562, 0.0774], ["Ge", 0.5026, 0.9989, 0.0799], ["Ge", 0.7516, 0.2532, 0.0802], ["Ge", 0.4981, 0.503, 0.0773], ["Ge", 0.7525, 0.7512, 0.0796], ["Ge", 0.1325, 0.3895, 0.0387], ["Ge", 0.3776, 0.121, 0.0405], ["Ge", 0.1379, 0.889, 0.0339], ["Ge", 0.3881, 0.6469, 0.0375], ["Ge", 0.6331, 0.3795, 0.0395], ["Ge", 0.8834, 0.1328, 0.0429], ["Ge", 0.639, 0.885, 0.0405], ["Ge", 0.8749, 0.6284, 0.0397], ["Ge", 0.0134, 0.2485, 0.0032], ["Ge", 0.2981, 0.9871, 0.9918], ["Ge", 0.0086, 0.7479, 0.0013], ["Ge", 0.236, 0.5461, 0.0005], ["Ge", 0.5235, 0.2308, 0.0054], ["Ge", 0.7435, 0.0359, 0.0012], ["Ge", 0.5212, 0.774, 0.9967], ["Ge", 0.7313, 0.5259, 0.9983], ["O", 0.9698, 0.116, 0.9104], ["O", 0.2336, 0.6367, 0.7844], ["O", 0.4035, 0.876, 0.981], ["Hf", 0.2676, 0.3496, 0.677], ["Hf", 0.7264, 0.2546, 0.602], ["Ba", 0.9728, 0.1229, 0.8346], ["Ba", 0.4798, 0.5832, 0.6417], ["O", 0.1954, 0.7291, 0.4398], ["O", 0.645, 0.7658, 0.6576], ["O", 0.6118, 0.4405, 0.5038], ["Hf", 0.1691, 0.071, 0.7556], ["Ba", 0.5286, 0.9991, 0.9163], ["O", 0.0703, 0.3375, 0.6745], ["Ba", 0.6489, 0.35, 0.6937], ["O", 0.481, 0.2668, 0.5387], ["O", 0.7053, 0.5464, 0.8495], ["O", 0.0654, 0.4721, 0.7501], ["Hf", 0.924, 0.4247, 0.6569], ["Ba", 0.2866, 0.2456, 0.8335], ["O", 0.393, 0.4944, 0.5653], ["O", 0.0022, 0.124, 0.725], ["O", 0.034, 0.7279, 0.8298], ["O", 0.4907, 0.0348, 0.446], ["O", 0.51, 0.1495, 0.8534], ["O", 0.0689, 0.9722, 0.788], ["Hf", 0.3123, 0.8827, 0.5908], ["O", 0.5982, 0.8738, 0.7458], ["O", 0.1086, 0.9428, 0.9346], ["O", 0.7772, 0.5292, 0.9506], ["O", 0.4583, 0.3813, 0.8847], ["O", 0.216, 0.2452, 0.7214], ["O", 0.4945, 0.8511, 0.8478], ["Ba", 0.8282, 0.3899, 0.4902], ["O", 0.7149, 0.2362, 0.4436], ["Ba", 0.6315, 0.8738, 0.597], ["Ba", 0.4238, 0.9036, 0.6983], ["O", 0.1782, 0.081, 0.8669], ["O", 0.4691, 0.6709, 0.7163], ["Hf", 0.6705, 0.4733, 0.8001], ["Hf", 0.5497, 0.4174, 0.5553], ["O", 0.7277, 0.7743, 0.8895], ["O", 0.174, 0.5527, 0.5273], ["Ba", 0.2576, 0.5074, 0.4604], ["Hf", 0.0431, 0.2969, 0.7341], ["O", 0.7776, 0.695, 0.7206], ["Ba", 0.0941, 0.0844, 0.6601], ["O", 0.4564, 0.2907, 0.9657], ["O", 0.9243, 0.8977, 0.4171], ["O", 0.8297, 0.7147, 0.6034], ["Ba", 0.6175, 0.6507, 0.4908], ["Hf", 0.8789, 0.4573, 0.8508], ["Ba", 0.0227, 0.4992, 0.9321], ["O", 0.487, 0.5009, 0.4368], ["O", 0.4287, 0.3897, 0.6955], ["O", 0.401, 0.6888, 0.502], ["O", 0.9267, 0.7882, 0.9609], ["Hf", 0.6131, 0.7046, 0.7441], ["O", 0.8611, 0.5157, 0.7946], ["O", 0.2057, 0.962, 0.7125], ["O", 0.7599, 0.5196, 0.6471], ["Hf", 0.5921, 0.294, 0.861], ["Hf", 0.1615, 0.1114, 0.9218], ["O", 0.3765, 0.861, 0.4115], ["O", 0.6066, 0.6198, 0.9866], ["Ba", 0.3872, 0.4984, 0.7613], ["O", 0.6238, 0.1272, 0.984], ["O", 0.9278, 0.9064, 0.8746], ["O", 0.6839, 0.5063, 0.7444], ["Hf", 0.8764, 0.7534, 0.8531], ["O", 0.9075, 0.3396, 0.8922], ["Ba", 0.1494, 0.6741, 0.7056], ["O", 0.2404, 0.5109, 0.6563], ["Hf", 0.3608, 0.3701, 0.9292], ["Hf", 0.8018, 0.5539, 0.58], ["Ba", 0.3297, 0.904, 0.4878], ["O", 0.2099, 0.799, 0.5449], ["O", 0.0257, 0.5201, 0.4448], ["O", 0.7507, 0.3301, 0.8298], ["O", 0.578, 0.3363, 0.6118], ["O", 0.543, 0.6354, 0.8958], ["O", 0.687, 0.2222, 0.9037], ["Hf", 0.3083, 0.6463, 0.5454], ["Hf", 0.0752, 0.5886, 0.797], ["O", 0.8672, 0.3831, 0.4121], ["Hf", 0.8791, 0.5484, 0.7382], ["O", 0.6006, 0.8118, 0.9541], ["O", 0.1092, 0.1695, 0.9751], ["O", 0.6772, 0.0949, 0.594], ["O", 0.6289, 0.5815, 0.5727], ["Ba", 0.1787, 0.4128, 0.5885], ["O", 0.9632, 0.4823, 0.6049], ["O", 0.2704, 0.2517, 0.6326], ["O", 0.4062, 0.9607, 0.5517], ["O", 0.4307, 0.9341, 0.6299], ["O", 0.9517, 0.5806, 0.684], ["O", 0.273, 0.4999, 0.9544], ["O", 0.0996, 0.2289, 0.7848], ["O", 0.5622, 0.6314, 0.7954], ["O", 0.8285, 0.273, 0.6456], ["Ba", 0.0477, 0.7535, 0.6058], ["O", 0.1123, 0.0974, 0.4157], ["O", 0.9355, 0.8203, 0.6679], ["O", 0.3142, 0.0581, 0.9474], ["O", 0.2298, 0.2809, 0.9097], ["O", 0.3165, 0.0548, 0.7862], ["O", 0.8116, 0.0363, 0.9554], ["O", 0.8536, 0.5911, 0.5288], ["Ba", 0.5011, 0.2551, 0.4692], ["O", 0.3398, 0.7102, 0.5993], ["Hf", 0.6682, 0.6665, 0.9296], ["Ba", 0.9057, 0.8906, 0.7403], ["Ba", 0.5315, 0.0053, 0.8], ["Hf", 0.6022, 0.716, 0.8476], ["O", 0.7845, 0.7259, 0.4471], ["Ba", 0.4373, 0.1486, 0.595], ["Hf", 0.8042, 0.7003, 0.6618], ["O", 0.989, 0.6836, 0.7549], ["O", 0.7628, 0.3683, 0.5617], ["O", 0.907, 0.3144, 0.9718], ["O", 0.5304, 0.3708, 0.8075], ["O", 0.903, 0.6027, 0.8822], ["O", 0.0501, 0.4623, 0.8369], ["O", 0.1134, 0.6378, 0.9845], ["Ba", 0.2139, 0.872, 0.8332], ["Ba", 0.0018, 0.7043, 0.4857], ["O", 0.8773, 0.3777, 0.7166], ["Hf", 0.8428, 0.2241, 0.9276], ["Hf", 0.9424, 0.9351, 0.9284], ["O", 0.7489, 0.7772, 0.816], ["O", 0.1639, 0.9411, 0.6114], ["O", 0.2776, 0.2812, 0.4395]]}, "structure_after_r2scan": {"lattice_angstrom": [[11.361, 0.0, 0.0], [0.0, 11.361, 0.0], [0.0, 0.0, 35.773]], "sites_fractional": [["Ge", 0.0067, 0.0011, 0.3896], ["Ge", 0.2145, 0.2066, 0.4004], ["Ge", 0.9794, 0.4776, 0.3985], ["Ge", 0.2527, 0.7617, 0.3954], ["Ge", 0.4761, 0.9729, 0.4004], ["Ge", 0.7637, 0.2628, 0.3964], ["Ge", 0.4998, 0.4975, 0.3873], ["Ge", 0.8078, 0.7871, 0.4048], ["Ge", 0.1195, 0.3621, 0.3602], ["Ge", 0.3694, 0.1154, 0.36], ["Ge", 0.1283, 0.8731, 0.3529], ["Ge", 0.3655, 0.6259, 0.3549], ["Ge", 0.6306, 0.3685, 0.354], ["Ge", 0.8722, 0.1269, 0.3559], ["Ge", 0.637, 0.8753, 0.3651], ["Ge", 0.8831, 0.6326, 0.3607], ["Ge", 0.9982, 0.2494, 0.3168], ["Ge", 0.2528, 0.0008, 0.316], ["Ge", 0.0002, 0.7468, 0.3165], ["Ge", 0.243, 0.4907, 0.3181], ["Ge", 0.4929, 0.2444, 0.3182], ["Ge", 0.7459, 0.9976, 0.3187], ["Ge", 0.5071, 0.7535, 0.3198], ["Ge", 0.755, 0.5075, 0.3182], ["Ge", 0.125, 0.125, 0.2779], ["Ge", 0.375, 0.375, 0.2779], ["Ge", 0.125, 0.625, 0.2779], ["Ge", 0.375, 0.875, 0.2779], ["Ge", 0.625, 0.125, 0.2779], ["Ge", 0.875, 0.375, 0.2779], ["Ge", 0.625, 0.625, 0.2779], ["Ge", 0.875, 0.875, 0.2779], ["Ge", 0.0, 0.0, 0.2382], ["Ge", 0.25, 0.25, 0.2382], ["Ge", 0.0, 0.5, 0.2382], ["Ge", 0.25, 0.75, 0.2382], ["Ge", 0.5, 0.0, 0.2382], ["Ge", 0.75, 0.25, 0.2382], ["Ge", 0.5, 0.5, 0.2382], ["Ge", 0.75, 0.75, 0.2382], ["Ge", 0.125, 0.375, 0.1985], ["Ge", 0.375, 0.125, 0.1985], ["Ge", 0.125, 0.875, 0.1985], ["Ge", 0.375, 0.625, 0.1985], ["Ge", 0.625, 0.375, 0.1985], ["Ge", 0.875, 0.125, 0.1985], ["Ge", 0.625, 0.875, 0.1985], ["Ge", 0.875, 0.625, 0.1985], ["Ge", 0.0, 0.25, 0.1588], ["Ge", 0.25, 0.0, 0.1588], ["Ge", 0.0, 0.75, 0.1588], ["Ge", 0.25, 0.5, 0.1588], ["Ge", 0.5, 0.25, 0.1588], ["Ge", 0.75, 0.0, 0.1588], ["Ge", 0.5, 0.75, 0.1588], ["Ge", 0.75, 0.5, 0.1588], ["Ge", 0.125, 0.125, 0.1191], ["Ge", 0.375, 0.375, 0.1191], ["Ge", 0.125, 0.625, 0.1191], ["Ge", 0.375, 0.875, 0.1191], ["Ge", 0.625, 0.125, 0.1191], ["Ge", 0.875, 0.375, 0.1191], ["Ge", 0.625, 0.625, 0.1191], ["Ge", 0.875, 0.875, 0.1191], ["Ge", 0.0025, 0.9974, 0.0789], ["Ge", 0.2449, 0.2534, 0.078], ["Ge", 0.9968, 0.5004, 0.0799], ["Ge", 0.2478, 0.7552, 0.0773], ["Ge", 0.4993, 0.9999, 0.08], ["Ge", 0.7487, 0.2538, 0.0797], ["Ge", 0.4965, 0.5027, 0.0772], ["Ge", 0.7489, 0.7519, 0.0796], ["Ge", 0.1165, 0.3805, 0.0376], ["Ge", 0.3682, 0.1186, 0.041], ["Ge", 0.1274, 0.8843, 0.0347], ["Ge", 0.3802, 0.6393, 0.0364], ["Ge", 0.6259, 0.3767, 0.0381], ["Ge", 0.8716, 0.1217, 0.0427], ["Ge", 0.6265, 0.8776, 0.0399], ["Ge", 0.8691, 0.6231, 0.041], ["Ge", 0.9816, 0.247, 0.0015], ["Ge", 0.2807, 0.9831, 0.9938], ["Ge", 0.003, 0.7394, 0.0029], ["Ge", 0.2251, 0.5352, 0.0013], ["Ge", 0.5128, 0.2256, 0.0056], ["Ge", 0.7292, 0.026, 0.0012], ["Ge", 0.5059, 0.7707, 0.9959], ["Ge", 0.7231, 0.526, 0.9985], ["O", 0.9335, 0.0873, 0.9054], ["O", 0.2282, 0.5921, 0.7782], ["O", 0.3835, 0.8713, 0.9851], ["Hf", 0.2513, 0.3101, 0.6723], ["Hf", 0.7206, 0.2169, 0.597], ["Ba", 0.9458, 0.0816, 0.8315], ["Ba", 0.467, 0.5387, 0.6375], ["O", 0.1932, 0.7234, 0.4385], ["O", 0.6336, 0.7243, 0.6657], ["O", 0.6099, 0.4219, 0.5007], ["Hf", 0.1505, 0.0394, 0.754], ["Ba", 0.5098, 0.0029, 0.9129], ["O", 0.0594, 0.3017, 0.671], ["Ba", 0.6418, 0.3159, 0.6883], ["O", 0.4951, 0.2363, 0.5351], ["O", 0.7456, 0.5828, 0.8389], ["O", 0.0558, 0.4335, 0.7451], ["Hf", 0.9163, 0.3909, 0.6527], ["Ba", 0.2485, 0.2299, 0.8324], ["O", 0.3921, 0.4617, 0.564], ["O", 0.9765, 0.0887, 0.7234], ["O", 0.0208, 0.6867, 0.8237], ["O", 0.4876, 0.0167, 0.4464], ["O", 0.4872, 0.1498, 0.8476], ["O", 0.0521, 0.9417, 0.7881], ["Hf", 0.2985, 0.856, 0.5883], ["O", 0.5723, 0.8559, 0.7382], ["O", 0.0707, 0.9422, 0.9437], ["O", 0.7657, 0.5286, 0.9507], ["O", 0.4485, 0.3791, 0.8881], ["O", 0.1983, 0.1999, 0.7172], ["O", 0.5021, 0.8564, 0.8463], ["Ba", 0.8273, 0.3664, 0.4876], ["O", 0.7144, 0.2219, 0.4398], ["Ba", 0.6186, 0.8312, 0.601], ["Ba", 0.3882, 0.8835, 0.6928], ["O", 0.1512, 0.0595, 0.8672], ["O", 0.4397, 0.6442, 0.7105], ["Hf", 0.6731, 0.476, 0.7977], ["Hf", 0.5528, 0.3893, 0.552], ["O", 0.7641, 0.7816, 0.8997], ["O", 0.1828, 0.5209, 0.5232], ["Ba", 0.2572, 0.4966, 0.4559], ["Hf", 0.0277, 0.2594, 0.7297], ["O", 0.7746, 0.6624, 0.7207], ["Ba", 0.054, 0.0333, 0.6584], ["O", 0.4412, 0.2715, 0.9648], ["O", 0.9193, 0.899, 0.417], ["O", 0.8204, 0.6833, 0.6037], ["Ba", 0.6213, 0.633, 0.4896], ["Hf", 0.8835, 0.4407, 0.8503], ["Ba", 0.9976, 0.4777, 0.9391], ["O", 0.487, 0.4871, 0.4343], ["O", 0.414, 0.3472, 0.6916], ["O", 0.4013, 0.6718, 0.5002], ["O", 0.9128, 0.7715, 0.9642], ["Hf", 0.5964, 0.6914, 0.7294], ["O", 0.8613, 0.4718, 0.7894], ["O", 0.1751, 0.9213, 0.7126], ["O", 0.7535, 0.4854, 0.6445], ["Hf", 0.5704, 0.292, 0.8591], ["Hf", 0.1297, 0.0959, 0.9212], ["O", 0.3746, 0.8526, 0.4086], ["O", 0.6061, 0.6273, 0.9875], ["Ba", 0.3941, 0.4673, 0.7558], ["O", 0.6124, 0.1209, 0.9851], ["O", 0.9687, 0.8647, 0.874], ["O", 0.6708, 0.4724, 0.7416], ["Hf", 0.8795, 0.7264, 0.8535], ["O", 0.8946, 0.3248, 0.8934], ["Ba", 0.153, 0.6414, 0.7048], ["O", 0.2315, 0.4722, 0.6491], ["Hf", 0.3419, 0.3517, 0.9291], ["Hf", 0.796, 0.524, 0.5783], ["Ba", 0.3233, 0.886, 0.4842], ["O", 0.1971, 0.7523, 0.5493], ["O", 0.0243, 0.5062, 0.4443], ["O", 0.7328, 0.3413, 0.8353], ["O", 0.5778, 0.3039, 0.6098], ["O", 0.5693, 0.6375, 0.8866], ["O", 0.6667, 0.2033, 0.901], ["Hf", 0.3168, 0.6169, 0.5435], ["Hf", 0.0707, 0.5478, 0.7919], ["O", 0.8591, 0.3819, 0.4102], ["Hf", 0.8742, 0.5122, 0.7342], ["O", 0.5662, 0.8041, 0.9503], ["O", 0.0711, 0.1995, 0.9652], ["O", 0.6717, 0.0559, 0.5913], ["O", 0.6247, 0.5539, 0.5711], ["Ba", 0.173, 0.3744, 0.5815], ["O", 0.9588, 0.4517, 0.6011], ["O", 0.2577, 0.2161, 0.6277], ["O", 0.342, 0.9653, 0.5487], ["O", 0.4229, 0.9167, 0.625], ["O", 0.9461, 0.551, 0.6791], ["O", 0.2596, 0.4821, 0.9557], ["O", 0.0779, 0.1947, 0.7818], ["O", 0.5738, 0.6377, 0.7884], ["O", 0.8251, 0.2372, 0.6396], ["Ba", 0.0446, 0.698, 0.608], ["O", 0.1078, 0.0937, 0.4161], ["O", 0.9191, 0.797, 0.6668], ["O", 0.2829, 0.048, 0.9487], ["O", 0.2215, 0.2565, 0.9067], ["O", 0.2949, 0.0282, 0.785], ["O", 0.7898, 0.0162, 0.9552], ["O", 0.8499, 0.5662, 0.5276], ["Ba", 0.5006, 0.2392, 0.4655], ["O", 0.3845, 0.698, 0.5911], ["Hf", 0.6664, 0.6725, 0.9289], ["Ba", 0.8979, 0.8543, 0.7414], ["Ba", 0.5098, 0.9993, 0.7942], ["Hf", 0.6098, 0.7251, 0.8385], ["O", 0.7877, 0.7216, 0.448], ["Ba", 0.4309, 0.123, 0.5917], ["Hf", 0.8017, 0.6679, 0.6619], ["O", 0.9875, 0.6456, 0.7504], ["O", 0.7553, 0.3409, 0.5585], ["O", 0.8593, 0.2993, 0.9735], ["O", 0.5256, 0.3837, 0.8097], ["O", 0.9165, 0.5767, 0.8844], ["O", 0.0504, 0.4245, 0.8335], ["O", 0.108, 0.6318, 0.9854], ["Ba", 0.1856, 0.8489, 0.8351], ["Ba", 0.0063, 0.6801, 0.4885], ["O", 0.8656, 0.3444, 0.7109], ["Hf", 0.8202, 0.2057, 0.9257], ["Hf", 0.9139, 0.9066, 0.9257], ["O", 0.7561, 0.812, 0.8215], ["O", 0.1586, 0.8817, 0.6189], ["O", 0.2748, 0.2701, 0.4398]]}, "definitions": "The barrier for holes is the channel's valence edge less the insulator's, and that for electrons is the insulator's conduction edge less the channel's. By our own rule, the glass's valence edge passes over one filled level for every 20 anions, which in oxides usually puts it 0.2 to 0.7 eV under the highest, and with nitrogen can put it further. Its conduction edge passes over up to as many empty levels that are spread over fewer than ten atoms.", "run_times": ["r²SCAN and HSE06 on the channel's crystal in our DFT code (8 atoms): 44 s on 16 vCPUs (Intel Xeon).", "melt, quench and vibrations of the glass with PET-MAD, 6 runs (95 atoms): 847 to 1,868 s each on 4 vCPUs (AMD EPYC, Intel Xeon).", "r²SCAN relaxation of the glass in our DFT code, 6 runs (95 atoms): 130 to 1,600 s each on 16 vCPUs (AMD EPYC, Intel Xeon).", "levels of the glass in our DFT code, once with HSE06 and twice with dielectric-dependent PBE0, 6 runs (95 atoms): 449 to 1,434 s each on 16 vCPUs (AMD EPYC, Intel Xeon).", "melt and quench of the insulator on the channel with PET-MAD, 10 runs (219 atoms): 975 to 1,292 s each on 16 vCPUs (AMD EPYC).", "r²SCAN relaxation of the stack in our DFT code, 10 runs (219 atoms): 273 to 597 s each on 16 vCPUs (AMD EPYC)."]}